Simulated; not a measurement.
{"formula": "ZnMoN2", "space_group": "P6_3mc", "property": "shifts of the vibrations at Γ with pressure", "method": {"name": "harmonic modes at Γ, from force constants by perturbation theory in r²SCAN, in cells with 1% less and more volume, with the shape and atoms relaxed", "program": "The DFT code, with our own scripts for the modes and their slopes", "known_error": "In our tests on 14 insulators without moments, half of 62 measured slopes, all under 10 cm⁻¹ per GPa, were met within 0.4, and nine in ten within 1.1."}, "notes": ["A Grüneisen parameter is −d ln ν/d ln V, and a slope is that times the frequency over the bulk modulus, both at zero pressure and 0 K.", "In our tests, two codes' Grüneisen parameters differed by up to 0.15 for lines above 170 cm⁻¹, and mostly by up to 0.4 for those from 90 to 150, and none under 90 was compared. For a line near 90 cm⁻¹ that pressure softens fast, they were −5.9 and −4.4.", "Polar modes are taken at their transverse frequencies.", "In our tests on 20 non-magnetic metals in r²SCAN, 1.5 times the k-points along each axis changed the highest line's Grüneisen parameter by 3% or less in 18, and by 10 and 14% in the other two.", "The k-points can move a metal's low modes far: in our tests a denser mesh raised one by half in one metal, and made a large imaginary one real in another."], "caution": "The crystal's structure or ground state is in some doubt; see the notes after the results.", "structure": {"cell": {"a": 2.915, "c": 11.409}, "sites": [["Zn", "2b", "1/3", "2/3", 0], ["Mo", "2b", "1/3", "2/3", 0.2294], ["N", "2b", "1/3", "2/3", 0.6125], ["N", "2b", "1/3", "2/3", 0.8355]], "relaxed_in": "r²SCAN", "starting_structure": "a calculated one from the Materials Project"}, "values": {"highest_mode_slope_cm-1_per_GPa": 4.8, "highest_mode_gruneisen_parameter": 1.4, "least_gruneisen_parameter_of_modes_from_50_cm-1": -3.1, "modes": [{"frequency_cm-1": 57, "symmetry": "E2", "allowed_in": "Raman", "gruneisen_parameter": -3.1, "slope_cm-1_per_GPa": -0.7, "kinetic_energy_and_motion": "Zn 62%, Mo 29%"}, {"frequency_cm-1": 88, "symmetry": "E1", "allowed_in": "Raman and infrared", "gruneisen_parameter": 2.4, "slope_cm-1_per_GPa": 0.8, "kinetic_energy_and_motion": "Zn 65%, Mo 29%"}, {"frequency_cm-1": 92, "symmetry": "E2", "allowed_in": "Raman", "gruneisen_parameter": 3.9, "slope_cm-1_per_GPa": 1.4, "kinetic_energy_and_motion": "Mo 52%, Zn 38%"}, {"frequency_cm-1": 229, "symmetry": "B1", "allowed_in": "neither Raman nor infrared", "gruneisen_parameter": 1.55, "slope_cm-1_per_GPa": 1.4, "kinetic_energy_and_motion": "Mo 86%"}, {"frequency_cm-1": 292, "symmetry": "B1", "allowed_in": "neither Raman nor infrared", "gruneisen_parameter": 1.27, "slope_cm-1_per_GPa": 1.5, "kinetic_energy_and_motion": "Zn 95%"}, {"frequency_cm-1": 358, "symmetry": "A1", "allowed_in": "Raman and infrared", "gruneisen_parameter": 1.64, "slope_cm-1_per_GPa": 2.3, "kinetic_energy_and_motion": "Zn 63%, Mo 33%"}, {"frequency_cm-1": 485, "symmetry": "E2", "allowed_in": "Raman", "gruneisen_parameter": 1.36, "slope_cm-1_per_GPa": 2.6, "kinetic_energy_and_motion": "N 100%"}, {"frequency_cm-1": 497, "symmetry": "E1", "allowed_in": "Raman and infrared", "gruneisen_parameter": 1.38, "slope_cm-1_per_GPa": 2.7, "kinetic_energy_and_motion": "N 100%"}, {"frequency_cm-1": 558, "symmetry": "E1", "allowed_in": "Raman and infrared", "gruneisen_parameter": 1.22, "slope_cm-1_per_GPa": 2.7, "kinetic_energy_and_motion": "N 80%, Mo 20%"}, {"frequency_cm-1": 564, "symmetry": "E2", "allowed_in": "Raman", "gruneisen_parameter": 1.22, "slope_cm-1_per_GPa": 2.7, "kinetic_energy_and_motion": "N 81%, Mo 19%"}, {"frequency_cm-1": 650, "symmetry": "A1", "allowed_in": "Raman and infrared", "gruneisen_parameter": 1.3, "slope_cm-1_per_GPa": 3.3, "kinetic_energy_and_motion": "N 88%; stretches Zn–N"}, {"frequency_cm-1": 680, "symmetry": "B1", "allowed_in": "neither Raman nor infrared", "gruneisen_parameter": 1.28, "slope_cm-1_per_GPa": 3.4, "kinetic_energy_and_motion": "N 90%; stretches Zn–N"}, {"frequency_cm-1": 858, "symmetry": "A1", "allowed_in": "Raman and infrared", "gruneisen_parameter": 1.41, "slope_cm-1_per_GPa": 4.8, "kinetic_energy_and_motion": "N 93%; stretches Zn–N"}, {"frequency_cm-1": 870, "symmetry": "B1", "allowed_in": "neither Raman nor infrared", "gruneisen_parameter": 1.4, "slope_cm-1_per_GPa": 4.8, "kinetic_energy_and_motion": "N 91%; stretches Zn–N"}], "bulk_modulus_GPa": 253, "percent_change_of_axes_for_1_percent_of_volume": {"a": 0.37, "c": 0.25}}, "ground_state": {"method": "r²SCAN", "program": "dft", "energy_above_hull_meV_per_atom": 8, "magnetic_order": "none"}, "notes_on_the_results": {"notes": ["A separate calculation of its harmonic spectrum, by frozen waves, found no imaginary mode at its own wavevectors.", "The remaining notes are on the crystal's structure and ground state.", "In r²SCAN, a gap as narrow as this crystal's is often half the real one, or less."]}, "run_times": {"this_property": ["r²SCAN relaxation in a fixed cell, 5 runs (8 atoms, 676 k-points): from 11 s (1 step) to 29 s (4 steps) on 4 vCPUs (AMD EPYC), summing to 94 s.", "r²SCAN DFPT Γ-point phonons with their ground state, 3 runs (8 atoms, 1,445 k-points): 4.1 to 6.7 min each on 16 vCPUs (AMD EPYC), summing to 16 min.", "Together these used 4.3 vCPU-hours."]}}